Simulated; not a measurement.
{"material": "amorphous HfAl₂O₅", "defect": "As in place of Al", "method": "These results are calculated by density functional theory, in the hybrid HSE06 unless a key names another functional. The film is modelled by 6 periodic cells, with no surface, which were chosen from 8 for a low energy and a wide gap. First the learned potential PET-MAD-S 1.6 quenched them from the melt at about 70 K/ps, with springs to keep hot anions from pairing. r²SCAN then aged each by keeping whichever of over 100 local disturbances lowered it, and r²SCAN+rVV10 relaxed it to zero stress. Plain r²SCAN then relaxed its atoms once more. Each site is a random Al atom of a cell. The film only relaxes about the defect, and isn't melted or annealed with it, so an impurity that was there during growth may be bonded otherwise. Our plane-wave PAW DFT code relaxed each charge at fixed volume and spin, first in r²SCAN (500 eV) from distorted starts and from the neighbouring charges' structures, and then in HSE06 (450 eV) from the best of those, at the k-point (¼, ¼, ¼), with Γ too for the band edges. Spin–orbit coupling and zero-point motion are left out. Charged cells have Kumagai and Oba's correction, and vertical levels that of Gake et al., both in our own code, with the film's dielectric constants from perturbation theory in r²SCAN, at Γ in one to three of its cells.", "known_error": "In our tests, mostly on vacancies, H and main-group guests in oxides and nitrides, a site's thermodynamic level in HSE06 moved by 0.05 eV in VASP at the same structures (root mean square), by 0.2 in a cell four times as large, and by 0.2 with 60% more starts, which moved a mean of six sites by 0.1. Most hardly moved, and a few by 1 eV or more. Those starts moved HSE06's vertical levels by 0.4 eV, and formation energies in both HSE06 and r²SCAN by 0.2, apart from two sites in Si₃N₄. Where we compared them, HSE06's gaps of such cells lay from about 1.5 eV under measured ones (SiO₂ and AlN) to about 1 over (Nb₂O₅), so whether a level near an edge is in a real film's gap isn't settled.", "check_against_measurements": "In HSE06, eleven vertical levels in amorphous oxides were 0.9 eV from measured absorption, photoemission and detrapping energies (root mean square), which misses our bar of 0.6, though an absorption also has the attraction that these leave out. The error in a change was 1.2 eV, against 2.1 for predicting none. HSE06's thermodynamic levels in two silicate glasses failed against redox potentials in melts: under 80% of pairs were in order, and changes were worse than predicting none. A melt compensates each charge and these cells don't, and the errors follow the defect's charge, by about 1 eV for each unit.", "definitions": "A level is the Fermi level at which two relaxed charges are equal in energy, whatever barrier lies between them. A vertical level keeps the atoms of its first charge, and has no attraction between electron and hole. Each method's edges are its own highest filled and lowest empty levels of the same cell with nothing added. They can be tail states, and they and the film's own traps can lie on the miscoordinated atoms that a fast quench leaves. U is the level at which a charge gains an electron less that at which it loses one. It is given only at sites where every carrier is on or beside the defect, and the spin on the As changes in both steps with no bond between anions made or broken, so its mean needn't be the difference of the mean levels. A carrier counts as spread if under about half of it lies in a sphere of 15 atoms' volume. So small a cell can't hold a shallow, hydrogen-like state. A state with no unpaired electron is spin-restricted. Each method has its own state of each charge, which is the lowest that it found, except that one with a spread carrier has to be 0.7 eV lower to count, and one with a carrier trapped elsewhere 0.5 eV. Charges that weren't tried can be lower, as the film itself can trap further carriers. A bond is any contact within 0.45 Å of the covalent radii's sum that no third atom bridges at over 80°. Formation energies have the Fermi level at the method's own valence edge, and exchange atoms with black As and fcc Al. They leave out what the glass itself gained, where undoing the defect shows a gain. If the As held all the change, its formal valence would be the charge plus 3. An atom's spin or share is that in its Voronoi cell.", "charges_tried": ["+2", "+1", "0", "−1"], "site": "4 of 6", "place_angstrom": [1.89, 6.0, 2.63], "bonds_of_the_Al_that_was_there_in_r2scan": "O at 1.79, O at 1.84, O at 1.86, O at 1.88, O at 1.93 Å", "the_host_cells_atoms_by_number_of_bonds_in_r2scan": {"Al": {"4": 11, "5": 14, "6": 3}, "Hf": {"5": 1, "6": 5, "7": 7, "8": 1}, "O": {"3": 56, "4": 14}}, "structure_before_relaxing_made_from_the_r2scan_host": {"lattice_angstrom": [[10.934, -0.14, -0.253], [-0.141, 10.723, 0.307], [-0.256, 0.307, 10.741]], "positions_angstrom": {"Al1": [0.9, 2.64, 5.91], "Al2": [6.84, 1.38, 4.79], "Al3": [3.0, 7.56, 7.32], "Al4": [10.13, 5.94, 3.9], "Al5": [8.46, 6.09, 8.1], "Al6": [3.9, 10.09, 0.85], "Al7": [7.35, 5.9, 5.12], "Al8": [3.39, 3.3, 1.44], "Al9": [8.33, 7.01, 1.86], "Al10": [2.04, 9.38, 3.43], "Al11": [5.08, 3.22, 9.23], "Al12": [4.95, 5.26, 10.71], "Al13": [5.94, 6.22, 2.27], "Al14": [8.97, 0.22, 1.01], "Al15": [9.82, 8.04, 5.86], "Al16": [10.55, 1.04, 7.69], "Al17": [1.89, 9.73, 9.58], "Al18": [10.2, 8.96, 8.16], "Al19": [4.28, 7.53, 0.59], "Al20": [4.8, 0.83, 2.6], "Al21": [3.01, 4.69, 5.43], "Al22": [5.06, 3.91, 3.64], "Al23": [5.84, 6.25, 7.98], "Al24": [6.7, 0.94, -0.03], "Al25": [0.56, 5.75, 6.93], "Al26": [4.24, 2.04, 6.36], "Al27": [8.37, 3.32, 3.87], "Hf28": [4.0, 7.22, 4.4], "Hf29": [5.2, 9.39, 6.72], "Hf30": [0.33, 3.38, 2.32], "Hf31": [2.12, 2.41, 9.11], "Hf32": [7.44, 0.82, 7.65], "Hf33": [1.56, 6.05, 10.22], "Hf34": [10.25, 0.5, 3.95], "Hf35": [8.27, 3.82, 0.59], "Hf36": [10.69, 8.16, 0.79], "Hf37": [6.69, 8.68, 10.14], "Hf38": [0.94, 0.61, 0.81], "Hf39": [10.09, 3.58, 8.93], "Hf40": [7.44, 9.19, 4.22], "Hf41": [1.86, 10.45, 6.56], "O42": [3.47, 10.21, 2.67], "O43": [1.66, 6.58, 8.1], "O44": [9.22, 10.41, 8.23], "O45": [0.13, 1.85, 9.86], "O46": [1.21, 11.11, 8.51], "O47": [4.93, 4.64, 1.82], "O48": [6.63, 3.05, 3.89], "O49": [6.11, 0.31, 3.58], "O50": [8.25, 7.4, 5.01], "O51": [1.39, 4.44, 6.02], "O52": [7.1, 5.65, 6.84], "O53": [1.16, 10.37, 4.58], "O54": [1.91, 2.19, 1.54], "O55": [6.97, 10.4, 6.09], "O56": [7.01, 7.81, 2.64], "O57": [2.44, 1.8, 5.98], "O58": [3.19, 5.27, 3.77], "O59": [5.22, 0.73, 0.87], "O60": [6.11, 3.84, 10.69], "O61": [9.22, 3.45, 2.39], "O62": [10.06, 10.07, 0.39], "O63": [6.19, 1.78, 9.06], "O64": [8.75, 7.68, 0.3], "O65": [9.27, 7.61, 7.56], "O66": [0.29, 8.8, 9.83], "O67": [1.02, 6.71, 1.07], "O68": [3.43, 6.35, 10.47], "O69": [-0.01, 1.0, 6.14], "O70": [8.74, 4.92, 4.53], "O71": [2.76, 9.15, 8.17], "O72": [6.19, 1.91, 6.39], "O73": [0.29, 9.06, 6.97], "O74": [4.41, 7.23, 2.35], "O75": [7.53, 10.19, 0.2], "O76": [0.53, 2.8, 7.7], "O77": [6.3, 9.81, 8.47], "O78": [2.5, 0.6, 10.35], "O79": [4.18, 0.24, 6.24], "O80": [8.42, 4.79, 9.39], "O81": [3.49, 6.19, 6.14], "O82": [5.21, 9.02, 0.2], "O83": [3.61, 3.36, 10.44], "O84": [7.11, 7.07, 8.9], "O85": [5.04, 4.98, 8.83], "O86": [10.49, 1.15, 1.88], "O87": [10.36, 3.62, 0.23], "O88": [-0.1, 6.77, 5.61], "O89": [3.15, 8.67, 5.77], "O90": [0.32, 2.59, 4.22], "O91": [8.98, 2.14, 7.96], "O92": [8.61, 1.71, 4.59], "O93": [10.08, 5.15, 7.61], "O94": [7.62, 5.42, 1.79], "O95": [0.99, 9.52, 2.05], "O96": [8.11, 1.76, 0.65], "O97": [5.64, 8.34, 5.02], "O98": [4.2, 2.47, 2.83], "O99": [4.32, 3.54, 5.32], "O100": [2.15, 4.62, 1.44], "O101": [9.31, 9.54, 5.07], "O102": [4.77, 7.62, 7.74], "O103": [9.88, 7.18, 2.62], "O104": [5.92, 6.62, 0.36], "O105": [5.86, 5.68, 4.08], "O106": [2.15, 7.62, 3.52], "O107": [1.23, 4.25, 9.55], "O108": [3.85, 2.57, 8.04], "O109": [8.52, 10.3, 2.91], "O110": [0.46, 5.19, 3.32], "O111": [2.63, 8.92, 11.02], "As112": [1.89, 6.0, 2.63]}}, "gap_in_hse06_ev": 5.54, "gap_in_r2scan_ev": 4.41, "levels": [{"charges": "+2/+1", "above_valence_edge_in_hse06_ev": 2.41, "below_conduction_edge_in_hse06_ev": 3.13, "above_valence_edge_in_r2scan_ev": 1.48}, {"charges": "+1/0", "above_valence_edge_in_hse06_ev": 1.44, "below_conduction_edge_in_hse06_ev": 4.09, "above_valence_edge_in_r2scan_ev": 0.7}, {"charges": "0/−1", "above_valence_edge_in_hse06_ev": 4.82, "below_conduction_edge_in_hse06_ev": 0.71, "above_valence_edge_in_r2scan_ev": 3.86}, {"charges": "+2/0", "above_valence_edge_in_hse06_ev": 1.93, "below_conduction_edge_in_hse06_ev": 3.61, "above_valence_edge_in_r2scan_ev": 1.09}], "vertical_levels": [{"from_charge": "+2", "to_charge": "+1", "above_valence_edge_in_hse06_ev": 4.64, "below_conduction_edge_in_hse06_ev": 0.89}, {"from_charge": "+1", "to_charge": "+2", "above_valence_edge_in_hse06_ev": -0.13, "below_conduction_edge_in_hse06_ev": 5.67, "notes_on_hse06": ["Here it lies within the valence band."]}, {"from_charge": "+1", "to_charge": "0", "above_valence_edge_in_hse06_ev": 3.06, "below_conduction_edge_in_hse06_ev": 2.47}, {"from_charge": "0", "to_charge": "+1", "above_valence_edge_in_hse06_ev": 0.15, "below_conduction_edge_in_hse06_ev": 5.38}, {"from_charge": "−1", "to_charge": "0", "above_valence_edge_in_hse06_ev": 2.34, "below_conduction_edge_in_hse06_ev": 3.2}], "u_by_charge_in_hse06_ev": {"+1": -0.97, "0": 3.38}, "states_in_hse06": [{"charge": "+2", "unpaired_electrons": 0, "lowest_of_the_charges_tried_at_fermi_levels": "below 1.93 eV", "formation_energy_in_r2scan_ev": 3.07, "correction_included_in_hse06_ev": 0.73, "bonds_of_the_added_As": "O at 1.72, O at 1.76, O at 1.79, O at 1.79, O at 1.81 Å", "unpaired_electrons_tried_in_either_method": [0], "starts": {"HSE06": 1, "r²SCAN": 12}, "largest_force_ev_per_angstrom": 0.043, "relaxed_positions_of_atoms_that_moved_over_0.15_angstrom": {"Al4": [9.91, 6.08, 3.96], "Hf31": [2.12, 2.54, 9.21], "Hf33": [1.47, 6.33, 9.98], "O43": [1.69, 6.63, 7.96], "O50": [8.39, 7.29, 4.82], "O58": [3.04, 5.37, 3.82], "O66": [0.3, 8.56, 9.81], "O67": [1.11, 6.71, 1.19], "O100": [2.07, 4.55, 1.74], "O107": [1.21, 4.44, 9.61], "O110": [0.35, 5.29, 3.37]}}, {"charge": "+1", "unpaired_electrons": 1, "carriers": "on or beside the defect", "formation_energy_in_r2scan_ev": 4.55, "correction_included_in_hse06_ev": 0.24, "bonds_of_the_added_As": "O at 1.76, O at 1.76, O at 1.81, O at 1.97 Å", "atoms_with_most_spin": [{"atom": "As112", "spin": 0.36}, {"atom": "O106", "spin": 0.26, "from_the_added_atom_angstrom": 2.0, "bonds": "Al at 1.79, As at 1.97, Hf at 2.15 Å"}, {"atom": "O100", "spin": 0.16, "from_the_added_atom_angstrom": 1.8, "bonds": "As at 1.81, Al at 1.85, Hf at 2.23, Hf at 2.82 Å"}], "unpaired_electrons_tried_in_either_method": [1], "starts": {"HSE06": 1, "r²SCAN": 11}, "largest_force_ev_per_angstrom": 0.033, "relaxed_positions_of_atoms_that_moved_over_0.15_angstrom": {"Hf33": [1.51, 6.12, 9.94], "O43": [1.69, 6.61, 7.95], "O50": [8.35, 7.33, 4.91], "O66": [0.26, 8.98, 9.78], "O67": [0.46, 6.44, 0.49], "O68": [3.31, 6.26, 10.6], "O87": [10.29, 3.39, 0.21], "O100": [2.07, 4.48, 1.66], "O106": [2.13, 7.63, 3.72]}}, {"charge": "0", "unpaired_electrons": 0, "carriers": "on or beside the defect", "lowest_of_the_charges_tried_at_fermi_levels": "above 1.93 eV and below 4.82 eV", "formation_energy_in_r2scan_ev": 5.25, "bonds_of_the_added_As": "O at 1.80, O at 1.82, O at 1.86, O at 2.24 Å", "unpaired_electrons_tried_in_either_method": [0, 2], "starts": {"HSE06": 1, "r²SCAN": 19}, "largest_force_ev_per_angstrom": 0.023, "relaxed_positions_of_atoms_that_moved_over_0.15_angstrom": {"Al8": [3.33, 3.15, 1.41], "Hf33": [1.53, 6.01, 9.99], "Hf36": [10.65, 8.08, 0.67], "Hf38": [0.83, 0.51, 0.72], "O46": [1.32, 11.18, 8.43], "O54": [1.87, 2.05, 1.49], "O66": [0.25, 9.12, 9.82], "O67": [0.29, 6.43, 0.2], "O68": [3.35, 6.29, 10.62], "O87": [10.28, 3.36, 0.2], "O89": [3.29, 8.73, 5.9], "O100": [2.05, 4.44, 1.54], "O106": [2.19, 7.8, 3.84]}}, {"charge": "−1", "unpaired_electrons": 1, "carriers": "on or beside the defect", "lowest_of_the_charges_tried_at_fermi_levels": "above 4.82 eV", "formation_energy_in_r2scan_ev": 9.12, "correction_included_in_hse06_ev": 0.02, "bonds_of_the_added_As": "O at 1.83, O at 1.90, O at 2.23, Hf at 3.03 Å", "atoms_with_most_spin": [{"atom": "As112", "spin": 0.55}, {"atom": "Hf36", "spin": 0.11, "from_the_added_atom_angstrom": 3.0, "bonds": "O at 2.02, O at 2.07, O at 2.07, O at 2.10, O at 2.12, O at 2.27, As at 3.03 Å"}], "unpaired_electrons_tried_in_either_method": [1], "starts": {"HSE06": 1, "r²SCAN": 17}, "largest_force_ev_per_angstrom": 0.015, "relaxed_positions_of_atoms_that_moved_over_0.15_angstrom": {"Hf33": [1.53, 5.9, 10.11], "Hf36": [10.72, 8.02, 0.69], "O45": [0.09, 1.73, 9.75], "O46": [1.33, 11.17, 8.42], "O58": [3.43, 5.2, 3.87], "O62": [9.96, 9.99, 0.52], "O66": [0.28, 9.17, 9.85], "O67": [0.16, 6.43, -0.04], "O87": [10.29, 3.37, 0.18], "O100": [1.95, 4.51, 1.29], "O106": [2.14, 7.7, 3.78], "O107": [1.19, 4.13, 9.45], "O110": [0.58, 5.28, 3.3], "As112": [1.75, 6.4, 2.44]}}]}